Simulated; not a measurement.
{"subject": "A step of wet etching: the Si–Si bond of SiF₃–Si(SiH₃)₃, attacked in water by H₂O₂, as an oxidant, with 3 further water molecules", "context": "The cluster is a free molecule that stands for one site of silicon, with no lattice to hold it. The etchant is met in peroxide baths. Clusters and etchants are crossed systematically, so this needn't be a workable etch, and one step's rate isn't a film's etch rate.", "cluster_smiles": "F[Si:1](F)(F)[Si:2]([SiH3])([SiH3])[SiH3]", "etchant_smiles": "[OH:3][OH:4]", "numbered_atoms": "1 is the centre, 2 leaves it, and 3 or an atom like it attacks, and parts from 4. Protons on N, O, S and halogens are free to move, so the names are of the starting forms.", "total_charge": 0, "method": {"search": "A learned potential (OrbMol-v2), with a correction for the solvent that we fitted to DFT, searched at random for the complexes, intermediates and saddles, with protons passing directly or by way of the other molecules. It kept only paths on which the named etchant breaks the named bond, though a water may bind the centre too, and which leave the cluster's other bonds whole. So an attack by another of the molecules, on another bond or on a capping group may be faster. Most of that search ran on a quicker network that we taught to copy the potential, which then refined the lowest. All structures are closed shells, so no path by way of radicals, or of the solid's own electrons and holes, was searched.", "structures_and_vibrations": "B3LYP-D4 in PySCF, in a C-PCM continuum of water with SMD's radii (but at least 2 Å for metals), then converged the lowest candidates, followed each saddle downhill to both its ends by relaxations in short steps, and gave the vibrations, by differences of its forces. Its basis is def2-SVP on H to F, and def2-TZVP on heavier atoms without the main groups' f functions, with diffuse functions on N, chalcogens and halogens. Every structure, vibration and energy here is from DFT or beyond. ", "energies": "Final energies are single points by PySCF, in the def2-TZVPD basis with density fitting, in SMD's continuum of water at 25 °C, with SMD18's radii for Br and I and at least 2 Å for each metal. Elements past Kr have def2's scalar-relativistic core potentials, and there is no other relativity, no spin–orbit coupling and no counterpoise correction. The second continuum is C-PCM, with 1.2 times the van der Waals radii (1.32 Å for H, and at least 2.4 Å for metals) and no surface tensions. The values in a vacuum are on the same structures. There most ions with two or more negative charges don't bind their last electrons, which only the basis holds in. CCSD(T) is a composite estimate of its basis limit in a vacuum, with ωB97M-V's solvation energy added: Hartree–Fock in quadruple zeta, MP2's correlation extrapolated from triple and quadruple zeta (both by PySCF), and Psi4's DLPNO-CCSD(T) less its local MP2 in triple zeta, with its normal cut-offs, but for a tight one on pairs and looser ones on triples. The bases are jun-cc-pV(n+d)Z for H, B to F and Al to Cl, cc-pwCVnZ for the d block, and aug-cc-pwCVnZ less its highest diffuse shell for the heavier p block, with core potentials from Cu on. The d block's outer cores and the heavier p block's d shells are correlated, and other cores are frozen. On 14 small reactions of ours, the local approximation was 0.014 eV (0.6% of their mean size) from canonical CCSD(T) on average, and at most 0.04 eV (3%), and bound every complex a little too weakly.", "charges_and_bond_orders": "Charges, Wiberg's bond orders (both in intrinsic atomic orbitals) and frontier levels are ωB97M-V's in SMD. Atoms are numbered by their lines in that point's own structure, and angles are in degrees.", "free_energies": "A free energy adds to each method's energy the zero-point and thermal terms of a rigid rotor and harmonic oscillator, with Grimme's free-rotor entropy for soft modes, at 1 mol/L. Each state is the lowest arrangement that was found for it, with no symmetry number or entropy of conformers, so values are for one bond. Changes of conformer and of hydrogen bonds, the moves of protons away from an intermediate's centre or within the reactants' and products' complexes, and a metal's uptake of water are all taken to be fast.", "barriers_and_rates": "The barrier is the largest rise in free energy along the path, from the separate reactants, their complex, or any intermediate that is reached before that rise's top. B3LYP-D4, with estimated thermal terms, judges which minima off the path are so reached. But where such a minimum seemed deep enough to raise the barrier, and its way in lay within about 30 kJ/mol of that top, ωB97M-V at 25 °C settles it for all methods. Every method's barrier is along the path that is lowest by ωB97M-V, which needn't be its own lowest. Rates are Eyring's, with no tunnelling or recrossing. The continuum is that of pure water at 25 °C at every temperature, which is a rough stand-in for a hot or concentrated bath, and its own entropy is counted in the energy. Bringing molecules together costs a gas's entropy here, so a barrier from the separate reactants probably grows too fast with temperature, by roughly 15 kJ/mol in 100 K, and these rates give no reliable activation energy."}, "known_errors": "These calculations missed their check against measurements, in every method. On 31 measured rates of molecules in water, ωB97M-V's barriers are 13 kJ/mol (17%) off on average, which is over a hundredfold in rate. It orders 49 of 53 clearly different pairs of molecules' rates rightly, but its differences are about as far off as the measured ones are large. Against 19 etch rates of Si, Ge and their compounds, each taken as one site's barrier, it's 27 kJ/mol (30%) off, and orders only 16 of 21 clear pairs rightly, so it doesn't predict selectivities. Its 22 activation energies are 30 kJ/mol (51%) too low on average. No molecule tested an oxidation, fluoride's attack on Si, or any bond of Si or Ge but Si–O, and nothing tested HfO₂, ZrO₂, a low-k film or any III–V compound but AlN. For Si–Si and Si–H bonds, ωB97M-V's barriers are 4 kJ/mol (5%) off on average against five etch rates of silicon, in baths with no oxidant. In our oxidations by peroxides, ωB97M-V is on average 14 kJ/mol (about 12% of the barrier) above CCSD(T) at 100 highest saddles whose O–O is over 1.7 Å, by up to 49, but on average level with it at 292 shorter ones. So a barrier with a long O–O is probably too high, and its choice between two mechanisms with unlike O–O lengths is unreliable. The products' complex is the lowest oxidised form that was found, which may lie further steps beyond the last saddle. In our own tests, three new searches in place of the one, with an earlier and less thorough way of following them up, moved 102 barriers by 4 kJ/mol (6%) on average, 13 of them by over 10, and by at most 26. Converging and vibrating the structures again in a triple-zeta basis on every atom moved 21 smaller cases' barriers by 1.2 kJ/mol (1.4%) on average, and by at most 4. The forces leave out the grid's response. Adding it, on a finer grid, moved 34 structures' free energies by 0.3 kJ/mol on average (0.4% of a typical barrier), and by at most 3.", "separate_reactants": {"about": "The zero of every level is the cluster alone at 1 mol/L, and the etchant together with its waters at 1 mol/L, each in the continuum.", "cluster": {"centre": "Si2", "centre's_charge": 1.72, "centre's_neighbours": [{"atoms": "Si2–Si5", "group": "Si(Si)(Si)(Si), which leaves", "length_ang": 2.315, "bond_order": 0.93, "charge": -0.29}, {"atoms": "Si2–F1", "group": "F", "length_ang": 1.605, "bond_order": 0.65, "charge": -0.57, "hydrogen_bonds_accepted": 0, "angle_from_the_leaving_atom": 114}, {"atoms": "Si2–F3", "group": "F", "length_ang": 1.605, "bond_order": 0.65, "charge": -0.57, "hydrogen_bonds_accepted": 0, "angle_from_the_leaving_atom": 114}, {"atoms": "Si2–F4", "group": "F", "length_ang": 1.605, "bond_order": 0.65, "charge": -0.57, "hydrogen_bonds_accepted": 0, "angle_from_the_leaving_atom": 114}], "highest_filled_eV": -10.088, "lowest_empty_eV": 0.757}, "etchant_with_its_waters": {"molecules": "H₂O₂ + 3 H₂O", "highest_filled_eV": -10.452}}, "mechanism": "oxidation in several steps", "lowest_path_found": [{"point": "the reactants' complex", "molecules": "Si₅H₉F₃ + H₂O₂ + 3 H₂O", "free_energy_at_25_C_kJ_per_mol": {"ωB97M-V": 27.8, "PBE0-D3(BJ)": 33.9, "r²SCAN-D4": 27.8, "LC-ωPBE-D3(BJ)": 32.9, "ωB97M-V in C-PCM": 31.2}, "energy_without_thermal_terms_by_ωB97M-V_kJ_per_mol": -30.7, "centre": "Si2", "centre's_charge": 1.69, "centre's_neighbours": [{"atoms": "Si2–Si5", "group": "Si(Si)(Si)(Si), which leaves", "length_ang": 2.32, "bond_order": 0.92, "charge": -0.27}, {"atoms": "Si2–F1", "group": "F", "length_ang": 1.607, "bond_order": 0.64, "charge": -0.57, "hydrogen_bonds_accepted": 0, "angle_from_the_leaving_atom": 119}, {"atoms": "Si2–F3", "group": "F", "length_ang": 1.606, "bond_order": 0.65, "charge": -0.57, "hydrogen_bonds_accepted": 0, "angle_from_the_leaving_atom": 118}, {"atoms": "Si2–F4", "group": "F", "length_ang": 1.623, "bond_order": 0.61, "charge": -0.59, "hydrogen_bonds_accepted": 0, "angle_from_the_leaving_atom": 107}]}, {"point": "saddle 1", "what": "Between the two ends of its descents, Si2–O9 forms and H23 moves from O9 to O12.", "unstable_mode_per_cm": "496i", "that_mode_mostly_changes": ["O12–H23", "O9–H23"], "free_energy_at_25_C_kJ_per_mol": {"ωB97M-V": 33.5, "PBE0-D3(BJ)": 31.6, "r²SCAN-D4": 19.3, "LC-ωPBE-D3(BJ)": 33.2, "ωB97M-V in C-PCM": 43.3}, "energy_without_thermal_terms_by_ωB97M-V_kJ_per_mol": -23.5, "centre": "Si2", "centre's_charge": 1.68, "centre's_neighbours": [{"atoms": "Si2–Si5", "group": "Si(Si)(Si)(Si), which leaves", "length_ang": 2.353, "bond_order": 0.86, "charge": -0.28}, {"atoms": "Si2–F1", "group": "F", "length_ang": 1.635, "bond_order": 0.6, "charge": -0.59, "hydrogen_bonds_accepted": 0, "angle_from_the_leaving_atom": 127}, {"atoms": "Si2–F3", "group": "F", "length_ang": 1.627, "bond_order": 0.61, "charge": -0.59, "hydrogen_bonds_accepted": 0, "angle_from_the_leaving_atom": 122}, {"atoms": "Si2–F4", "group": "F", "length_ang": 1.685, "bond_order": 0.53, "charge": -0.63, "hydrogen_bonds_accepted": 0, "angle_from_the_leaving_atom": 92}, {"atoms": "Si2–O9", "group": "OH(O)", "length_ang": 1.91, "bond_order": 0.41, "charge": -0.43, "hydrogen_bonds_accepted": 0, "angle_from_the_leaving_atom": 88}], "other_changing_bonds": [{"atoms": "O9–H23", "length_ang": 1.188, "bond_order": 0.44}, {"atoms": "O12–H23", "length_ang": 1.23, "bond_order": 0.4}]}, {"point": "intermediate 1", "what": "an adduct", "molecules": "Si₅H₁₀O₂F₃⁻ + H₃O⁺ + 2 H₂O", "free_energy_at_25_C_kJ_per_mol": {"ωB97M-V": 27.0, "PBE0-D3(BJ)": 26.8, "r²SCAN-D4": 15.0, "LC-ωPBE-D3(BJ)": 28.8, "ωB97M-V in C-PCM": 41.4}, "energy_without_thermal_terms_by_ωB97M-V_kJ_per_mol": -34.1, "centre": "Si2", "centre's_charge": 1.69, "centre's_neighbours": [{"atoms": "Si2–Si5", "group": "Si(Si)(Si)(Si), which leaves", "length_ang": 2.362, "bond_order": 0.83, "charge": -0.28}, {"atoms": "Si2–F1", "group": "F", "length_ang": 1.655, "bond_order": 0.57, "charge": -0.58, "hydrogen_bonds_accepted": 1, "angle_from_the_leaving_atom": 126}, {"atoms": "Si2–F3", "group": "F", "length_ang": 1.637, "bond_order": 0.6, "charge": -0.6, "hydrogen_bonds_accepted": 0, "angle_from_the_leaving_atom": 124}, {"atoms": "Si2–F4", "group": "F", "length_ang": 1.698, "bond_order": 0.51, "charge": -0.64, "hydrogen_bonds_accepted": 0, "angle_from_the_leaving_atom": 90}, {"atoms": "Si2–O9", "group": "O(O)", "length_ang": 1.802, "bond_order": 0.52, "charge": -0.53, "hydrogen_bonds_accepted": 1, "angle_from_the_leaving_atom": 86}], "imaginary_modes_counted_as_real_per_cm": ["46i"]}, {"point": "saddle 2", "what": "Between the two ends of its descents, Si5–O9 forms, Si2–Si5 breaks, O9–O10 breaks and H30 moves from O12 to O10.", "unstable_mode_per_cm": "368i", "that_mode_mostly_changes": ["O9–O10", "Si5–O9"], "free_energy_at_25_C_kJ_per_mol": {"ωB97M-V": 55.9, "PBE0-D3(BJ)": 42.2, "r²SCAN-D4": 7.1, "LC-ωPBE-D3(BJ)": 74.5, "ωB97M-V in C-PCM": 68.1}, "energy_without_thermal_terms_by_ωB97M-V_kJ_per_mol": -1.9, "centre": "Si2", "centre's_charge": 1.78, "centre's_neighbours": [{"atoms": "Si2–Si5", "group": "Si(Si)(Si)(Si), which leaves", "length_ang": 2.457, "bond_order": 0.64, "charge": -0.23}, {"atoms": "Si2–F1", "group": "F", "length_ang": 1.642, "bond_order": 0.58, "charge": -0.6, "hydrogen_bonds_accepted": 0, "angle_from_the_leaving_atom": 92}, {"atoms": "Si2–F3", "group": "F", "length_ang": 1.646, "bond_order": 0.56, "charge": -0.58, "hydrogen_bonds_accepted": 1, "angle_from_the_leaving_atom": 96}, {"atoms": "Si2–F4", "group": "F", "length_ang": 1.665, "bond_order": 0.55, "charge": -0.59, "hydrogen_bonds_accepted": 1, "angle_from_the_leaving_atom": 168}, {"atoms": "Si2–O9", "group": "O(O)", "length_ang": 1.681, "bond_order": 0.71, "charge": -0.57, "hydrogen_bonds_accepted": 0, "angle_from_the_leaving_atom": 74}], "other_changing_bonds": [{"atoms": "Si5–O9", "length_ang": 2.567, "bond_order": 0.14}, {"atoms": "O9–O10", "length_ang": 1.618, "bond_order": 0.8}, {"atoms": "O10–H30", "length_ang": 1.548, "bond_order": 0.18}, {"atoms": "O12–H30", "length_ang": 1.027, "bond_order": 0.65}], "other_imaginary_modes_counted_as_real_per_cm": ["13i"]}, {"point": "the products' complex", "molecules": "Si₅H₁₀O₂F₃⁻ + H₃O⁺ + 2 H₂O", "free_energy_at_25_C_kJ_per_mol": {"ωB97M-V": -490.7, "PBE0-D3(BJ)": -469.9, "r²SCAN-D4": -491.7, "LC-ωPBE-D3(BJ)": -485.5, "ωB97M-V in C-PCM": -477.8}, "energy_without_thermal_terms_by_ωB97M-V_kJ_per_mol": -559.2, "centre": "Si2", "centre's_charge": 1.99, "centre's_neighbours": [{"atoms": "Si2–Si5", "group": "Si(O)(Si)(Si)(Si), which leaves", "length_ang": 3.072, "bond_order": 0, "charge": 0.51}, {"atoms": "Si2–F1", "group": "F", "length_ang": 1.719, "bond_order": 0.48, "charge": -0.62, "hydrogen_bonds_accepted": 1}, {"atoms": "Si2–F3", "group": "F", "length_ang": 1.638, "bond_order": 0.6, "charge": -0.6, "hydrogen_bonds_accepted": 0}, {"atoms": "Si2–F4", "group": "F", "length_ang": 1.712, "bond_order": 0.5, "charge": -0.64, "hydrogen_bonds_accepted": 0}, {"atoms": "Si2–O9", "group": "O(Si)", "length_ang": 1.651, "bond_order": 0.69, "charge": -1.01, "hydrogen_bonds_accepted": 0}, {"atoms": "Si2–O11", "group": "OH", "length_ang": 1.677, "bond_order": 0.68, "charge": -0.88, "hydrogen_bonds_accepted": 1}]}], "barrier": {"at_25_C_kJ_per_mol": {"ωB97M-V": 55.9, "PBE0-D3(BJ)": 42.2, "r²SCAN-D4": 27.8, "LC-ωPBE-D3(BJ)": 74.5, "ωB97M-V in C-PCM": 68.1}, "range_over_the_methods_kJ_per_mol": 46.7, "that_range_as_percent_of_ωB97M-V's_barrier": 84, "by_ωB97M-V_it_runs": "from the separate reactants to saddle 2", "its_parts_by_ωB97M-V_kJ_per_mol": {"energy_in_a_vacuum": -29.6, "the_continuum": 27.7, "zero_point_energy": 1.6, "thermal_enthalpy": -2.0, "minus_T_times_entropy": 58.2}, "the_same_rise_by_the_structures'_B3LYP-D4_kJ_per_mol": 43.9}, "rates": [{"celsius": 25, "barrier_by_ωB97M-V_kJ_per_mol": 55.9, "log10_of_the_rate_per_second_with_1_mol_per_L_of_etchant": {"ωB97M-V": 3.0, "PBE0-D3(BJ)": 5.4, "r²SCAN-D4": 7.9, "LC-ωPBE-D3(BJ)": -0.3, "ωB97M-V in C-PCM": 0.9}, "log10_of_the_dilute_rate_constant_from_the_separate_reactants_by_ωB97M-V_L_per_mol_s": 3.0}, {"celsius": 80, "barrier_by_ωB97M-V_kJ_per_mol": 66.9, "log10_of_the_rate_per_second_with_1_mol_per_L_of_etchant": {"ωB97M-V": 3.0, "PBE0-D3(BJ)": 5.0, "r²SCAN-D4": 7.3, "LC-ωPBE-D3(BJ)": 0.2, "ωB97M-V in C-PCM": 1.2}}], "net_reaction": {"about": "That bond's reaction with the neutral reagent, between separate molecules in the continuum with no explicit water, each at 1 mol/L but for water, which is pure. The path's own products may differ from these, as by taking up water. Against eight measured equilibria, ωB97M-V's net reactions are 28 kJ/mol (109%) too favourable for the four in which HF replaces a borate's OH, and 6 (47%) off on average for the rest.", "smiles": "F[Si](F)(F)[Si]([SiH3])([SiH3])[SiH3] + OO >> F[Si](F)(F)O[Si]([SiH3])([SiH3])[SiH3] + O", "free_energy_at_25_C_kJ_per_mol": {"ωB97M-V": -496.9, "PBE0-D3(BJ)": -474.6, "r²SCAN-D4": -489.0, "LC-ωPBE-D3(BJ)": -487.5, "CCSD(T)": -510.1, "ωB97M-V in C-PCM": -499.6}, "energy_without_thermal_terms_by_ωB97M-V_kJ_per_mol": -511.3}, "other_saddles_or_held_points": {"about": "These are the structures' own B3LYP-D4 energies, with no thermal terms, above the reactants' complex. None is on the paths above.", "list": [{"between": ["the reactants' complex", "an adduct"], "is_a_saddle": true, "energy_kJ_per_mol": 10.5, "changing_bonds_ang": ["Si–O 2.09"]}]}, "starts_in_the_search": 9071, "series": ["SiF₃ bound to a larger piece of Si or SiGe, in which what changes is the group that leaves", "SiF₃–Si(SiH₃)₃ with each etchant"], "structures_ang": {"the separate cluster": ["F 0.312 1.531 -2.789", "Si 0.456 0.065 -2.152", "F 1.950 -0.392 -2.521", "F -0.487 -0.865 -3.059", "Si -0.025 -0.011 0.111", "Si -2.262 0.673 0.336", "Si 1.475 1.482 1.132", "Si 0.302 -2.230 0.813", "H -2.435 2.026 -0.248", "H -3.152 -0.288 -0.362", "H -2.603 0.707 1.780", "H 2.870 1.041 0.877", "H 1.276 2.846 0.581", "H 1.217 1.493 2.594", "H 1.708 -2.636 0.563", "H 0.015 -2.308 2.268", "H -0.617 -3.132 0.076"], "the reactants' complex": ["F 1.190 -0.243 -1.444", "Si 1.556 -0.211 0.121", "F 2.014 1.284 0.487", "F 2.985 -0.981 0.113", "Si 0.181 -1.335 1.613", "Si 1.606 -2.733 2.849", "Si -0.935 0.214 2.979", "Si -1.300 -2.641 0.345", "O -0.731 1.148 0.023", "O -0.687 2.584 -0.019", "O 1.079 3.029 -2.071", "O -2.199 0.642 -2.118", "O -0.406 1.590 -3.939", "H 0.814 -3.467 3.870", "H 2.648 -1.928 3.538", "H 2.271 -3.718 1.957", "H -2.326 0.427 2.514", "H -0.984 -0.329 4.364", "H -0.204 1.504 3.010", "H -2.244 -1.781 -0.411", "H -2.071 -3.518 1.262", "H -0.539 -3.488 -0.610", "H -1.318 0.914 -0.760", "H -0.006 2.768 -0.718", "H 1.981 2.716 -1.896", "H 1.180 3.966 -2.306", "H -2.320 -0.314 -2.225", "H -1.577 0.913 -2.842", "H 0.197 2.081 -3.335", "H 0.147 0.910 -4.352"], "saddle 1": ["F 1.667 0.467 -1.324", "Si 1.566 0.264 0.295", "F 2.422 1.397 1.089", "F 2.847 -0.831 0.292", "Si 0.176 -1.254 1.435", "Si 1.595 -2.522 2.808", "Si -1.469 -0.231 2.755", "Si -0.799 -2.704 -0.128", "O 0.096 1.482 0.281", "O 0.363 2.844 -0.128", "O 0.768 2.908 -2.826", "O -1.944 1.085 -0.949", "O -1.145 1.017 -3.424", "H 0.795 -3.307 3.785", "H 2.518 -1.638 3.569", "H 2.405 -3.471 2.001", "H -2.109 -1.244 3.636", "H -0.860 0.816 3.617", "H -2.526 0.397 1.921", "H -1.820 -1.993 -0.942", "H -1.461 -3.843 0.562", "H 0.241 -3.245 -1.042", "H -0.909 1.222 -0.297", "H 0.527 2.785 -1.109", "H 0.590 3.792 -3.185", "H 1.685 2.710 -3.078", "H -2.407 0.271 -0.693", "H -1.681 0.986 -1.924", "H -0.728 0.176 -3.667", "H -0.403 1.662 -3.334"], "intermediate 1": ["F 2.472 -1.028 1.004", "Si 1.008 -1.742 0.716", "F 0.800 -3.011 1.729", "F 1.720 -2.740 -0.458", "Si -0.605 -1.037 -0.859", "Si 0.343 0.554 -2.295", "Si -1.115 -2.902 -2.188", "Si -2.602 -0.256 0.083", "O 0.197 -0.617 1.866", "O 0.740 -0.643 3.226", "O -0.986 3.485 0.325", "O 0.600 1.934 1.633", "O 2.910 1.723 0.549", "H 0.565 1.856 -1.614", "H 1.654 0.063 -2.799", "H -0.545 0.791 -3.465", "H -2.337 -2.648 -2.999", "H -0.002 -3.215 -3.123", "H -1.369 -4.101 -1.346", "H -2.410 0.978 0.885", "H -3.600 0.037 -0.982", "H -3.180 -1.301 0.971", "H 0.324 0.955 1.661", "H 0.032 -1.108 3.706", "H -0.053 2.492 1.078", "H -1.916 3.224 0.422", "H -0.817 3.450 -0.631", "H 1.528 1.945 1.193", "H 3.633 2.106 1.072", "H 3.010 0.755 0.640"], "saddle 2": ["F 2.006 1.755 0.968", "Si 1.044 0.865 -0.022", "F -0.228 1.800 -0.485", "F 1.963 1.274 -1.350", "Si -0.080 -0.185 1.893", "Si 1.468 -1.213 3.317", "Si -1.731 -1.755 1.366", "Si -1.098 1.570 3.077", "O 0.985 -0.779 -0.366", "O 1.565 -1.355 -1.762", "O -2.160 0.436 -2.113", "O -0.165 -0.487 -3.452", "O 1.070 1.708 -3.957", "H 2.529 -0.256 3.734", "H 2.128 -2.358 2.633", "H 0.818 -1.736 4.551", "H -2.647 -1.237 0.313", "H -1.122 -3.014 0.857", "H -2.567 -2.101 2.549", "H -2.163 2.211 2.258", "H -0.105 2.618 3.436", "H -1.727 1.085 4.338", "H 0.304 0.372 -3.759", "H 1.459 -2.301 -1.552", "H -2.627 -0.230 -1.582", "H -1.728 1.017 -1.460", "H 1.770 1.647 -4.626", "H -0.988 -0.182 -2.921", "H 1.535 1.749 -3.098", "H 0.491 -0.915 -2.787"], "the products' complex": ["F 0.458 2.191 1.766", "Si 0.111 2.234 0.083", "F -0.757 3.598 0.344", "F -0.220 2.380 -1.590", "Si -1.208 -0.368 -0.881", "Si 0.574 -1.274 -2.123", "Si -2.801 0.553 -2.349", "Si -2.167 -2.076 0.414", "O -0.652 0.774 0.191", "O 0.047 -0.108 3.092", "O 1.762 2.295 -0.205", "O 1.742 -1.484 1.857", "O 3.181 0.120 0.591", "H 1.364 -0.206 -2.791", "H 0.035 -2.187 -3.167", "H 1.494 -2.058 -1.253", "H -3.800 -0.480 -2.740", "H -2.183 1.079 -3.594", "H -3.524 1.664 -1.673", "H -3.238 -1.548 1.302", "H -2.760 -3.110 -0.476", "H -1.137 -2.730 1.266", "H 0.307 0.026 4.017", "H 0.124 0.775 2.660", "H 1.987 2.396 -1.143", "H 3.924 0.410 1.142", "H 1.017 -0.937 2.388", "H 1.284 -2.069 1.227", "H 2.692 0.947 0.337", "H 2.341 -0.804 1.310"]}, "run_times": ["search by a learned potential (OrbMol-v2) plus a model of solvation (30 atoms): 1,180 s on 32 vCPUs (Intel Xeon).", "convergence of saddles, with the descents to their ends, by B3LYP-D4 in C-PCM water, in PySCF, 4 runs (30 atoms): 1,020 to 6,668 s each on 16 vCPUs (AMD EPYC).", "relaxation of the lowest candidates by B3LYP-D4 in C-PCM water, in PySCF, 4 runs (30 atoms): 580 to 976 s each on 16 vCPUs (AMD EPYC).", "vibrations by B3LYP-D4 in C-PCM water, in PySCF, 5 runs (30 atoms): 768 to 1,119 s each on 32 vCPUs (AMD EPYC, Intel Xeon).", "search by a learned potential (OrbMol-v2) plus a model of solvation, 3 runs (13 to 18 atoms): 53 to 121 s each on 16 vCPUs (AMD EPYC).", "relaxation of the lowest candidates by B3LYP-D4 in C-PCM water, in PySCF, 2 runs (17 to 18 atoms): 242 to 570 s each on 8 vCPUs (AMD EPYC).", "vibrations by B3LYP-D4 in C-PCM water, in PySCF, 2 runs (17 to 18 atoms): 302 to 384 s each on 16 vCPUs (AMD EPYC, Intel Xeon).", "relaxation of the lowest candidates by B3LYP-D4 in C-PCM water, in PySCF, 3 runs (3 to 13 atoms): 17 to 130 s each on 4 vCPUs (AMD EPYC).", "vibrations by B3LYP-D4 in C-PCM water, in PySCF, 3 runs (3 to 13 atoms): 7 to 184 s each on 4 vCPUs (AMD EPYC, Intel Xeon).", "search by a learned potential (OrbMol-v2) plus a model of solvation, 2 runs (3 to 4 atoms): 10 to 60 s each on 4 vCPUs (AMD EPYC).", "def2-TZVPD single points in PySCF, in four functionals in SMD water, and in ωB97M-V also in C-PCM and a vacuum, 5 runs (30 atoms): 736 to 937 s each on 8 vCPUs (AMD EPYC, Intel Xeon).", "def2-TZVPD single points in PySCF, in four functionals in SMD water, and in ωB97M-V also in C-PCM and a vacuum, 5 runs (3 to 18 atoms): 18 to 342 s each on 4 vCPUs (AMD EPYC, Intel Xeon)."]}